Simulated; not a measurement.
{"formula": "MnFeRh4Ga2", "space_group": "P4/mmm", "property": "optical response and colour of a metal", "method": {"name": "r²SCAN", "program": "dft", "known_error": "In our tests on 21 metals, its reflectance near 633 nm missed the measured one by 4 percentage points in the median, but by 19 to 28 in copper, TiN and AuAl₂, and in an earlier test by 38 in VN."}, "notes": ["The spectrum is that of independent particles, without local fields or spin–orbit coupling. The free electrons' damping isn't calculated, but taken as 0.1 eV. The transitions between bands are smeared by 0.1 eV, and their lifetimes, which would smooth peaks and dips, are left out.", "A reflectance is a flat surface's at normal incidence, and the colour is that of its mirror reflection in daylight. They and ε are means over polarisations. The film is free-standing and has that mean ε, and the sunlight is AM1.5G. The sphere is far smaller than the wavelength, and a value for a range is a mean over photon energy.", "These are the figures of the magnetic order that is given, and can change much with that order. The plasma energy and colour can be far off if the moments are false.", "The lowest plasmon is taken as the first energy at which ε₁ rises through zero with an ε₂ under 2, or under 5 if that zero is sharp. The strongest peak of energy loss can lie far higher. Over 8 eV ε₁ often grazes zero, so the plasmon can be many eV wide, and another zero could have counted. Its energy hasn't been tested against measurement.", "The remaining notes are on the crystal's structure and ground state.", "r²SCAN can give a metal moments that are too large, or that the real one lacks, and can choose the wrong order."], "values": {"unscreened_plasma_energy_of_free_electrons_eV": 3.99, "least_unscreened_plasma_energy_over_polarisations_eV": 3.89, "polarisation_of_plasmon_and_onset": "none, as they are those of the mean ε", "lowest_plasmon_eV": 14.61, "interband_onset_eV": null, "reflectance_percent": {"450 nm": 51, "550 nm": 51, "633 nm": 52, "650 nm": 53}, "permittivity_at_633_nm": {"ε1": 6.3, "ε2": 23}, "interband_ε2": {"0.5 eV": 9.4, "0.75 eV": 19, "1 eV": 23, "1.25 eV": 27, "1.5 eV": 28, "2 eV": 23, "3 eV": 18, "5 eV": 6.8}, "colour_CIELAB": {"L*": 77, "a*": 1, "b*": 1, "C*": 1}, "sunlight_absorbed_by_an_opaque_piece_percent": 47, "daylight_through_a_10_nm_film_percent": 21, "width_of_hyperbolic_range_eV": 0.0, "absorption_of_a_small_sphere_in_water_um2_per_um3": {"400 to 700 nm": 11, "700 to 1350 nm": 4.1}, "mean_interband_ε2_from_800_to_2500_nm": 22}, "structure": {"cell": {"a": 4.244, "c": 6.006}, "sites": [["Mn", "1a", 0, 0, 0], ["Fe", "1d", 0.5, 0.5, 0.5], ["Rh", "4i", 0, 0.5, 0.2544], ["Ga", "1b", 0, 0, 0.5], ["Ga", "1c", 0.5, 0.5, 0]], "relaxed_in": "r²SCAN", "starting_structure": "a calculated one from the Open Quantum Materials Database"}, "ground_state": {"method": "r²SCAN", "program": "dft", "energy_above_hull_meV_per_atom": 0, "magnetic_order": "ferromagnetic"}, "notes_on_the_results": {"notes": ["The free electrons' plasma energy is 3.99 eV (4.0 across c and 3.9 along c). The mean ε₁ first rises through zero at 0.64 eV, but with an ε₂ of 22 that is too damped to count as a plasmon. The lowest zero that is sharp, or has little loss, is the plasmon at 14.61 eV.", "Up to 8 eV, the mean ε₂ of the transitions between bands has a local peak of 29 at 1.4 eV. It is already over 1 at 0.3 eV, the lowest energy that is looked at, so no onset is given. A clear window, in which it stays under 1 just above the plasmon, is looked for only where the plasmon lies under 5 eV.", "At 633 nm, depending on the polarisation, it reflects 54% across c and 50% along c, a contrast of 4 points.", "The absorption of a small sphere of it in water has no strong, clear peak between 0.5 and 5 eV, but rises to 73 μm² per μm³ by 5 eV. The sphere's plasmon needs ε₁ near −3.5 and a small ε₂.", "From 7.07 eV to 7.25 eV, ε₁ is negative for one polarisation and positive for another, and that is the widest of several such stretches. But to count as hyperbolic it has to be larger in size than ε₂ in both, and no such range is 0.05 eV wide. Within that stretch it comes nearest at 7.13 eV, where ε is 0.25 + 5.3i across c and −0.23 + 5.0i along c."]}, "run_times": {"this_property": ["r²SCAN single point with independent-particle optics (8 atoms, 768 k-points, 384-point k-mesh for the optics, 135 bands, k·p interpolation between the k-points, spin-polarised): 2.5 min on 4 vCPUs (AMD EPYC)."]}}